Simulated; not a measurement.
{"formula": "Cu2Au8Al", "space_group": "C2/m", "property": "Bader charges", "method": {"name": "r²SCAN, with Bader's analysis of the density", "program": "our DFT code", "known_error": "In our tests on over 100 crystals, our DFT code's and VASP's mean charges of an element differed by 0.01 e in the median, and by about 0.3 e at most, in perchlorates, where our DFT code's match a calculation with all the electrons."}, "notes": ["Sites are numbered by element in the order of the structure's list, and are given only where an element's atoms differ by 0.05 e or more.", "A Bader charge is not an oxidation state: in a salt it's usually smaller, and in an alloy it also counts how the atoms share the space.", "Our own script averages the atoms' charges, and gives any maximum of the density on a bond between two like atoms of a non-metal or metalloid to those atoms.", "Electrons between the atoms, as in an electride, count as an atom's unless the density has a maximum there.", "The values leave out spin–orbit coupling."], "structure": {"cell": {"a": 14.035, "b": 4.173, "c": 6.456, "beta": 109.28}, "sites": [["Cu", "4i", 0.2803, 0, 0.3589], ["Au", "4i", 0.1017, 0, 0.4502], ["Au", "4i", 0.1765, 0, 0.9244], ["Au", "4i", 0.3511, 0, 0.7952], ["Au", "4i", 0.4571, 0, 0.2675], ["Al", "2a", 0, 0, 0]], "relaxed_in": "r²SCAN", "starting_structure": "a calculated one from the Alexandria database"}, "values": {"mean_charges_e": {"Cu": 0.4, "Au": -0.33, "Al": 1.81}, "charges_of_unlike_sites_e": {"Au1": -0.33, "Au2": -0.36, "Au3": -0.32, "Au4": -0.29}, "mean_basin_volumes_Å3": {"Cu": 11.2, "Au": 18.6, "Al": 7.5}}, "ground_state": {"method": "r²SCAN", "program": "our DFT code", "energy_above_hull_meV_per_atom": 30, "magnetic_order": "none"}, "run_times": {"this_property": ["Our DFT code, r²SCAN single point with Bader charges (11 atoms, 560 k-points): 18 s on 16 vCPUs (AMD EPYC)."]}}